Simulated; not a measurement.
{"formula": "CaScZn4", "space_group": "Pmmm", "property": "relaxed structure and formation energy", "method": {"name": "r²SCAN", "program": "dft", "known_error": "On alloys and other crystals with few anions or none in our tests, it missed measured formation enthalpies by 0.05 eV per atom and volumes by 1.5% on average. Its competing phases and elements may have used any of our builds. Put on one zero, their energies agreed within 0.13 meV per atom in nine of ten, but about one magnetic run in fifty ended in another state."}, "notes": ["A learned potential took the relaxation's first steps, and DFT finished it. No distortion of lower symmetry was looked for, except any that an order of spins or orbitals brings, so the crystal may be unstable against one.", "The hull is built from a list of measured and predicted phases of these elements, in the same method. Most of those were relaxed by a learned potential and then loosely by DFT, which in a few left the potential's cell as it was.", "In our tests the cohesive energies of 22 transition metals missed by 0.4 eV per atom on average, and a compound carries its elements' errors in proportion.", "The states at the Fermi level are averaged over about 0.1 eV.", "A label such as Zn1 counts that element's sites, in the structure's order.", "The formation energy is relative to fcc Ca, hcp Sc (ferromagnetic in r²SCAN, unlike the real metal; the moments lower that metal by about 40 meV per Sc atom) and hcp Zn.", "Our list of phases has no other structure of this formula, so none was compared."], "values": {"formation_energy_eV_per_atom": -0.316, "energy_above_hull_meV_per_atom": 46, "cohesive_energy_eV_per_atom": 2.32, "band_gap_eV": 0.0, "states_at_fermi_level_per_eV_per_atom": 0.47, "unenhanced_sommerfeld_coefficient_mJ_per_K2_per_mol_of_atoms": 1.12, "density_g_per_cm3": 5.11, "volume_Å3_per_atom": 18.76, "magnetic_order": "none", "dimensions_of_bonding": 3, "is_polar": false, "nearest_neighbours_Å": {"Zn–Zn": 2.45, "Sc–Zn": 2.99, "Ca–Zn": 3.07}, "neighbours": {"Ca": "12 Zn (8 at 3.07 and 4 at 3.11 Å) and 2 Ca at 3.32 Å", "Sc": "12 Zn (4 at 2.99 and 8 at 3.02 Å) and 2 Sc at 3.32 Å", "Zn1": "3 Zn (1 at 2.45 and 2 at 2.54 Å), 4 Sc at 3.02 Å and 2 Ca at 3.11 Å", "Zn2": "3 Zn (2 at 2.54 and 1 at 2.73 Å), 2 Sc at 2.99 Å and 4 Ca at 3.07 Å"}, "lowest_mixture_of_other_formulas": [{"formula": "CaZn2", "space_group": "Imma", "share_of_atoms": 0.5, "formation_energy_eV_per_atom": -0.318, "structure_is_from": "the Materials Project"}, {"formula": "ScZn2", "space_group": "P6/mmm", "share_of_atoms": 0.5, "formation_energy_eV_per_atom": -0.407, "structure_is_by_analogy": true}], "energy_above_that_mixture_meV_per_atom": 46}, "structure": {"cell": {"a": 3.321, "b": 4.398, "c": 7.706}, "sites": [["Ca", "1a", 0, 0, 0], ["Sc", "1g", 0, 0.5, 0.5], ["Zn", "2s", 0.5, 0, 0.3409], ["Zn", "2t", 0.5, 0.5, 0.1769]], "relaxed_in": "r²SCAN", "before_relaxation": {"source": "a calculated one from the Alexandria database", "space_group": "Pmmm", "cell": {"a": 3.302, "b": 4.466, "c": 7.813}, "sites": [["Ca", "1a", 0, 0, 0], ["Sc", "1g", 0, 0.5, 0.5], ["Zn", "2s", 0.5, 0, 0.341], ["Zn", "2t", 0.5, 0.5, 0.1769]]}}, "notes_on_the_results": {"notes": ["No lower state came from starting with parallel or opposed spins."]}, "run_times": {"relaxation_and_ground_state": ["The learned potential PET-MAD, first guess at the structure, which DFT may not use (6 atoms): 14 s on 4 vCPUs (AMD EPYC).", "r²SCAN single point, 12 runs: from 6 s (6 atoms, 288 k-points, light settings) to 23 s (12 atoms, 144 k-points, spin-polarised, light settings) on 4 vCPUs, summing to 3.0 min.", "r²SCAN single point (12 atoms, 189 k-points, spin-polarised, light settings): 6 s on 16 vCPUs (AMD EPYC).", "r²SCAN relaxation (6 atoms, 336 k-points, 6 steps): 16 s on 4 vCPUs (Intel Xeon).", "r²SCAN relaxation (6 atoms, 800 k-points, 5 steps): 13 s on 16 vCPUs (AMD EPYC).", "r²SCAN single point with band energies (6 atoms, 392 k-points, bands at 342 k-points): 7 s on 16 vCPUs (AMD EPYC).", "Together these used 21 vCPU-minutes."]}}